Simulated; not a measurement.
{"material": "Ga(010) on HfO₂(001) (tetragonal zirconia structure)", "family": "metal films on oxides and halides", "design": {"metal": "Ga(010)", "substrate": "t-HfO2(001)"}, "interface": "Ga(010) on HfO₂(001) (tetragonal zirconia structure)", "metal_structure": "α-gallium", "model": "A clean film on a clean face, at 0 K. It is strained to a common cell with at least six of its atoms to a layer, and never to a smaller one or a multiple of that, even where the two lattices match, so it usually meets the face at many different sites. The work of adhesion is the work to part them, or twice the metal's surface energy if that is less. The contact angle follows from it by the Young–Dupré equation.", "method": "r²SCAN+rVV10 with PAW at 450 eV, in the DFT code. The learned potential PET-MAD searched for the face's reconstruction and the film's placing, and DFT relaxed the lowest that it found, with the ceramic's lower half held and the film's outer layers rigid. There is no dipole correction. Each material's crystal and surface energy, and an insulator's band edges, were calculated once beforehand, and aren't among this design's timed runs.", "check_against_measurements": {"summary": "The work of adhesion was compared with published wetting, mostly read at second hand (Harding 1970, Ogino 1973, Li 1992, Gladkikh 2015, and others). Nearly all is of liquid drops, whose works were divided by 0.78, the median ratio of the liquids' measured tensions to the calculated surface energies. On 46 pairs, changes were 0.73 J/m² off, against 0.84 for predicting none, but changes of substrate alone were no better than predicting none, and Fe, Co and Ni on silica came out about 1 J/m² too low. So the least change is supported only for a change of metal. A single contact angle, fitted to all pairs, does better, at 0.60. Pairs that reacted in the laboratory were left out, though some are allowed here, such as Ti on MgO. The angle was not scored, and the height and the barrier are unchecked. Three pairs that were found later, on Y₂O₃ and BaTiO₃, were missed by 0.4 to 0.6 J/m², and leave those figures nearly as they are. Only 16 of the listed crystals were compared, so the rest are unchecked, as are films of Sb, Bi and compounds.", "properties": {"work of adhesion": {"bar": "missed, with an error in a change of 0.73 J/m² where at most 0.45 was allowed, and 73% of signs right where 80% were needed", "least_change_taken_as_resolved": "0.8 J/m²"}}, "failed": {"a work of adhesion's change between two substrates": "an error in a change of 0.68 J/m², against a bar of 0.45 and 0.60 for predicting no change"}}, "caution": "Some of these results are doubtful; see the notes after them.", "work_of_adhesion_J_per_m2": 0.9, "work_to_part_J_per_m2": 0.9, "work_to_part_before_sides_relax_J_per_m2": 1.6, "work_to_part_by_PET_MAD_J_per_m2": 0.71, "given_back_as_sides_relax_J_per_m2": {"film": 0.19, "ceramic": 0.51}, "contact_angle_degrees": 109, "metal_surface_energy_J_per_m2": 1.32, "ceramic_surface_energy_mean_of_both_faces_J_per_m2": 1.74, "first_layer_above_highest_ceramic_atom_angstrom": 1.67, "first_layer_to_nearest_ceramic_atom": {"Ga–O": {"least_angstrom": 1.99, "mean_angstrom": 2.42, "film_atoms": 10, "film_atoms_near_the_least": 6, "near_means_within_angstrom": 0.35}, "Ga–Hf": {"least_angstrom": 2.92, "mean_angstrom": 3.17, "film_atoms": 10, "film_atoms_near_the_least": 6, "near_means_within_angstrom": 0.35}}, "in_the_top_angstrom_of_a_cell_of_the_bare_face": "1 O and 1 Hf", "area_angstrom2": 101.9, "film_principal_strains": [0.0119, 0.0052], "angle_as_laid_between_film_shortest_in_plane_bond_and_face_shortest_repeat_degrees": 15.0, "k_mesh": [3, 3, 1], "electron_barrier_with_HSE06_edges_eV": 1.67, "ceramic_HSE06_gap_on_its_mesh_eV": 6.36, "barrier_range_over_the_middle_atoms_eV": 0.33, "barrier_definition": "The bulk's HSE06 conduction edge, lined up on the electrostatic potential at the slab's middle atoms, less the slab's r²SCAN+rVV10 Fermi level. The range is the span of those atoms' line-ups. That span is between single sites of a thin, relaxed slab, and isn't the mean's error. In 173 test designs the innermost atoms alone moved the mean by at most about 0.25 eV.", "bulk_HSE06_and_r2SCAN_edges_seconds_on_16_CPUs": 11, "crystals": ["Ga is indexed in Cmce, with a = 4.461 Å, b = 7.564 Å, c = 4.491 Å, as DFT relaxed it."], "structure_relaxed_by_PET_MAD": {"cell_angstrom": [[7.137, 7.137, 0.0], [-7.137, 7.137, 0.0], [0.0, 0.0, 31.564]], "elements": ["O", "O", "O", "O", "O", "O", "O", "O", "Hf", "Hf", "Hf", "Hf", "Hf", "Hf", "Hf", "Hf", "O", "O", "O", "O", "O", "O", "O", "O", "O", "O", "O", "O", "O", "O", "O", "O", "Hf", "Hf", "Hf", "Hf", "Hf", "Hf", "Hf", "Hf", "O", "O", "O", "O", "O", "O", "O", "O", "O", "O", "O", "O", "O", "O", "O", "O", "Hf", "Hf", "Hf", "Hf", "Hf", "Hf", "Hf", "Hf", "O", "O", "O", "O", "O", "O", "O", "O", "O", "O", "O", "O", "O", "O", "O", "O", "Hf", "Hf", "Hf", "Hf", "Hf", "Hf", "Hf", "Hf", "O", "O", "O", "O", "O", "O", "O", "O", "Ga", "Ga", "Ga", "Ga", "Ga", "Ga", "Ga", "Ga", "Ga", "Ga", "Ga", "Ga", "Ga", "Ga", "Ga", "Ga", "Ga", "Ga", "Ga", "Ga", "Ga", "Ga", "Ga", "Ga", "Ga", "Ga", "Ga", "Ga", "Ga", "Ga", "Ga", "Ga", "Ga", "Ga", "Ga", "Ga", "Ga", "Ga", "Ga", "Ga", "Ga", "Ga", "Ga", "Ga", "Ga", "Ga", "Ga", "Ga", "Ga", "Ga", "Ga", "Ga", "Ga", "Ga", "Ga", "Ga", "Ga", "Ga", "Ga", "Ga"], "positions_angstrom": [[-1.844, 3.571, 5.5], [-1.844, 7.14, 5.5], [-5.413, 7.14, 5.5], [1.724, 3.571, 5.5], [1.724, 7.14, 5.5], [1.724, 10.708, 5.5], [-1.844, 10.708, 5.5], [5.293, 7.14, 5.5], [3.506, 10.708, 6.44], [-3.631, 7.139, 6.44], [7.075, 7.139, 6.44], [-0.062, 3.571, 6.44], [-0.062, 7.139, 6.44], [-0.062, 10.708, 6.44], [3.506, 3.571, 6.44], [3.506, 7.139, 6.44], [-3.628, 5.355, 7.374], [-3.628, 8.924, 7.374], [-0.059, 1.786, 7.374], [-0.059, 5.355, 7.374], [-0.059, 8.924, 7.374], [-0.059, 12.492, 7.374], [3.509, 5.355, 7.374], [3.509, 8.924, 7.374], [-1.828, 3.57, 8.092], [-1.828, 7.139, 8.092], [-5.396, 7.139, 8.092], [1.741, 3.57, 8.092], [1.741, 7.139, 8.092], [1.741, 10.708, 8.092], [-1.828, 10.708, 8.092], [5.309, 7.139, 8.092], [-1.78, 5.355, 9.068], [-1.78, 8.923, 9.068], [-5.349, 8.923, 9.068], [1.788, 5.355, 9.068], [1.788, 8.923, 9.068], [-5.349, 5.355, 9.068], [-1.78, 12.492, 9.068], [-1.78, 1.786, 9.068], [-3.569, 5.353, 10.091], [-3.569, 8.922, 10.091], [0.0, 1.784, 10.091], [0.0, 5.353, 10.091], [0.0, 8.922, 10.091], [0.0, 12.49, 10.091], [3.569, 5.353, 10.091], [3.569, 8.922, 10.091], [-1.79, 3.555, 10.71], [-1.808, 7.148, 10.743], [-5.353, 7.126, 10.722], [1.783, 3.576, 10.722], [1.786, 7.124, 10.714], [1.785, 10.714, 10.719], [-1.794, 10.69, 10.701], [5.329, 7.152, 10.738], [-3.552, 3.556, 11.656], [-3.575, 7.13, 11.72], [-7.132, 7.122, 11.654], [0.008, 3.566, 11.649], [0.012, 7.119, 11.65], [0.005, 10.704, 11.643], [-3.553, 10.685, 11.653], [3.562, 7.131, 11.717], [-3.683, 5.311, 12.739], [-3.818, 8.943, 12.737], [-0.043, 1.782, 12.656], [-0.332, 5.34, 12.636], [-0.03, 8.91, 12.638], [-0.342, 12.482, 12.619], [3.468, 5.305, 12.739], [3.31, 8.948, 12.736], [-1.995, 3.48, 13.416], [-2.055, 7.186, 13.427], [-5.53, 7.061, 13.384], [1.519, 3.642, 13.428], [1.619, 7.055, 13.369], [1.504, 10.783, 13.409], [-1.973, 10.612, 13.391], [5.085, 7.193, 13.415], [-1.777, 5.342, 14.22], [-2.144, 8.935, 14.428], [1.435, 1.77, 14.221], [1.808, 5.337, 14.428], [1.475, 8.915, 14.195], [1.802, 12.462, 14.412], [5.326, 5.335, 14.196], [4.986, 8.924, 14.447], [-3.502, 5.567, 15.35], [-3.984, 8.672, 15.351], [-0.259, 1.264, 15.231], [-0.08, 5.852, 15.22], [-0.251, 8.524, 15.206], [-0.086, 12.865, 15.205], [3.621, 5.59, 15.36], [3.167, 8.65, 15.364], [4.255, 20.211, 17.288], [-1.459, 17.523, 16.887], [-5.624, 18.093, 16.92], [0.048, 21.503, 16.76], [-4.019, 22.948, 17.327], [-0.38, 14.154, 16.765], [1.118, 18.153, 16.891], [-3.437, 19.831, 17.326], [2.535, 22.571, 17.295], [-1.846, 24.707, 16.924], [1.787, 20.219, 18.426], [-3.602, 17.525, 18.512], [-7.609, 19.099, 18.524], [-1.937, 21.986, 18.408], [0.635, 16.174, 18.429], [-2.106, 15.435, 18.421], [-0.948, 19.481, 18.428], [-5.524, 20.798, 18.402], [0.142, 23.688, 18.519], [3.257, 18.11, 18.514], [-1.946, 14.844, 20.857], [-0.518, 19.126, 20.857], [-4.801, 20.554, 20.857], [0.909, 23.409, 20.857], [3.764, 17.699, 20.857], [5.891, 19.369, 20.857], [0.181, 16.514, 20.857], [-4.101, 17.942, 20.857], [1.608, 20.797, 20.857], [-2.674, 22.224, 20.857], [-4.087, 15.558, 22.282], [-2.66, 19.84, 22.282], [0.195, 14.13, 22.282], [-1.232, 24.122, 22.282], [1.623, 18.413, 22.282], [3.75, 20.083, 22.282], [-1.96, 17.228, 22.282], [-6.243, 18.656, 22.282], [-0.533, 21.51, 22.282], [2.322, 15.801, 22.282], [4.478, 19.84, 24.639], [-1.232, 16.985, 24.639], [-5.514, 18.413, 24.639], [0.195, 21.268, 24.639], [-4.087, 22.695, 24.639], [-0.533, 14.373, 24.639], [0.895, 18.656, 24.639], [-3.388, 20.083, 24.639], [2.322, 22.938, 24.639], [-1.96, 24.365, 24.639], [2.336, 20.554, 26.064], [-3.373, 17.699, 26.064], [-7.656, 19.126, 26.064], [-1.946, 21.981, 26.064], [0.909, 16.272, 26.064], [-2.674, 15.087, 26.064], [-1.246, 19.369, 26.064], [-5.529, 20.797, 26.064], [0.181, 23.652, 26.064], [3.036, 17.942, 26.064]]}, "structure_relaxed_by_DFT": {"cell_angstrom": [[7.137, 7.137, 0.0], [-7.137, 7.137, 0.0], [0.0, 0.0, 31.564]], "elements": ["O", "O", "O", "O", "O", "O", "O", "O", "Hf", "Hf", "Hf", "Hf", "Hf", "Hf", "Hf", "Hf", "O", "O", "O", "O", "O", "O", "O", "O", "O", "O", "O", "O", "O", "O", "O", "O", "Hf", "Hf", "Hf", "Hf", "Hf", "Hf", "Hf", "Hf", "O", "O", "O", "O", "O", "O", "O", "O", "O", "O", "O", "O", "O", "O", "O", "O", "Hf", "Hf", "Hf", "Hf", "Hf", "Hf", "Hf", "Hf", "O", "O", "O", "O", "O", "O", "O", "O", "O", "O", "O", "O", "O", "O", "O", "O", "Hf", "Hf", "Hf", "Hf", "Hf", "Hf", "Hf", "Hf", "O", "O", "O", "O", "O", "O", "O", "O", "Ga", "Ga", "Ga", "Ga", "Ga", "Ga", "Ga", "Ga", "Ga", "Ga", "Ga", "Ga", "Ga", "Ga", "Ga", "Ga", "Ga", "Ga", "Ga", "Ga", "Ga", "Ga", "Ga", "Ga", "Ga", "Ga", "Ga", "Ga", "Ga", "Ga", "Ga", "Ga", "Ga", "Ga", "Ga", "Ga", "Ga", "Ga", "Ga", "Ga", "Ga", "Ga", "Ga", "Ga", "Ga", "Ga", "Ga", "Ga", "Ga", "Ga", "Ga", "Ga", "Ga", "Ga", "Ga", "Ga", "Ga", "Ga", "Ga", "Ga"], "positions_angstrom": [[-1.844, 3.571, 5.5], [-1.844, 7.14, 5.5], [-5.413, 7.14, 5.5], [1.724, 3.571, 5.5], [1.724, 7.14, 5.5], [1.724, 10.708, 5.5], [-1.844, 10.708, 5.5], [5.293, 7.14, 5.5], [3.506, 10.708, 6.44], [-3.631, 7.139, 6.44], [7.075, 7.139, 6.44], [-0.062, 3.571, 6.44], [-0.062, 7.139, 6.44], [-0.062, 10.708, 6.44], [3.506, 3.571, 6.44], [3.506, 7.139, 6.44], [-3.628, 5.355, 7.374], [-3.628, 8.924, 7.374], [-0.059, 1.786, 7.374], [-0.059, 5.355, 7.374], [-0.059, 8.924, 7.374], [-0.059, 12.492, 7.374], [3.509, 5.355, 7.374], [3.509, 8.924, 7.374], [-1.828, 3.57, 8.092], [-1.828, 7.139, 8.092], [-5.396, 7.139, 8.092], [1.741, 3.57, 8.092], [1.741, 7.139, 8.092], [1.741, 10.708, 8.092], [-1.828, 10.708, 8.092], [5.309, 7.139, 8.092], [-1.78, 5.355, 9.068], [-1.78, 8.923, 9.068], [-5.349, 8.923, 9.068], [1.788, 5.355, 9.068], [1.788, 8.923, 9.068], [-5.349, 5.355, 9.068], [-1.78, 12.492, 9.068], [-1.78, 1.786, 9.068], [-3.569, 5.353, 10.091], [-3.569, 8.922, 10.091], [0.0, 1.784, 10.091], [0.0, 5.353, 10.091], [0.0, 8.922, 10.091], [0.0, 12.49, 10.091], [3.569, 5.353, 10.091], [3.569, 8.922, 10.091], [-1.789, 3.56, 10.675], [-1.803, 7.151, 10.727], [-5.359, 7.12, 10.706], [1.777, 3.572, 10.694], [1.784, 7.123, 10.696], [1.783, 10.716, 10.687], [-1.791, 10.688, 10.673], [5.33, 7.146, 10.717], [-3.551, 3.558, 11.661], [-3.578, 7.13, 11.75], [-7.139, 7.106, 11.688], [0.0, 3.563, 11.676], [0.016, 7.137, 11.685], [0.005, 10.701, 11.664], [-3.555, 10.687, 11.657], [3.56, 7.124, 11.754], [-3.642, 5.306, 12.708], [-3.769, 8.951, 12.708], [-0.041, 1.768, 12.646], [-0.244, 5.351, 12.639], [0.013, 8.924, 12.631], [-0.289, 12.467, 12.622], [3.469, 5.292, 12.7], [3.4, 8.954, 12.698], [-1.896, 3.502, 13.332], [-2.01, 7.18, 13.386], [-5.466, 7.069, 13.345], [1.544, 3.616, 13.368], [1.68, 7.097, 13.338], [1.588, 10.768, 13.351], [-1.923, 10.621, 13.332], [5.135, 7.148, 13.373], [-1.757, 5.333, 14.227], [-2.118, 8.946, 14.393], [1.468, 1.774, 14.232], [1.777, 5.335, 14.375], [1.526, 8.938, 14.242], [1.826, 12.449, 14.383], [5.327, 5.306, 14.241], [5.071, 8.924, 14.372], [-3.49, 5.572, 15.297], [-3.946, 8.661, 15.299], [-0.22, 1.228, 15.189], [-0.072, 5.891, 15.185], [-0.26, 8.562, 15.153], [-0.03, 12.834, 15.155], [3.556, 5.6, 15.277], [3.291, 8.645, 15.276], [4.267, 20.259, 17.226], [-1.454, 17.564, 16.794], [-5.585, 17.938, 16.851], [0.089, 21.553, 16.703], [-3.941, 22.961, 17.292], [-0.386, 14.112, 16.705], [1.148, 18.11, 16.805], [-3.492, 19.827, 17.289], [2.567, 22.544, 17.228], [-1.859, 24.864, 16.847], [1.75, 20.196, 18.366], [-3.576, 17.513, 18.475], [-7.456, 19.11, 18.511], [-1.928, 21.91, 18.353], [0.678, 16.177, 18.4], [-2.04, 15.471, 18.364], [-0.969, 19.484, 18.395], [-5.514, 20.871, 18.348], [-0.002, 23.688, 18.511], [3.269, 18.141, 18.471], [-1.946, 14.847, 20.824], [-0.519, 19.129, 20.824], [-4.801, 20.556, 20.824], [0.908, 23.411, 20.824], [3.763, 17.702, 20.824], [5.89, 19.372, 20.824], [0.18, 16.517, 20.824], [-4.102, 17.944, 20.824], [1.608, 20.799, 20.824], [-2.675, 22.227, 20.824], [-4.088, 15.56, 22.249], [-2.66, 19.843, 22.249], [0.195, 14.133, 22.249], [-1.233, 24.125, 22.249], [1.622, 18.415, 22.249], [3.749, 20.085, 22.249], [-1.961, 17.231, 22.249], [-6.243, 18.658, 22.249], [-0.533, 21.513, 22.249], [2.322, 15.803, 22.249], [4.477, 19.843, 24.606], [-1.233, 16.988, 24.606], [-5.515, 18.415, 24.606], [0.195, 21.27, 24.606], [-4.088, 22.698, 24.606], [-0.533, 14.376, 24.606], [0.894, 18.658, 24.606], [-3.388, 20.085, 24.606], [2.322, 22.94, 24.606], [-1.961, 24.368, 24.606], [2.336, 20.556, 26.031], [-3.374, 17.702, 26.031], [-7.656, 19.129, 26.031], [-1.946, 21.984, 26.031], [0.908, 16.274, 26.031], [-2.675, 15.089, 26.031], [-1.247, 19.372, 26.031], [-5.529, 20.799, 26.031], [0.18, 23.654, 26.031], [3.035, 17.944, 26.031]]}, "notes_on_the_results": {"warnings": ["Ga(010) is a costly face of α-Ga (1.32 J/m², against 0.75 for (100) by the same method), so it overstates how strongly gallium can hold."]}, "run_times": ["search of a film's placings with PET-MAD (156 atoms): 299 s on 16 vCPUs (AMD EPYC).", "r²SCAN+rVV10 relaxation of a slab, 5 runs (60 to 156 atoms): 66 to 1,111 s each on 16 vCPUs (AMD EPYC, Intel Xeon).", "r²SCAN+rVV10 levels of a slab (156 atoms): 219 s on 16 vCPUs (AMD EPYC)."]}